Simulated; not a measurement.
{"formula": "C13H13CuN3O3", "space_group": "P2_1", "property": "magnetic ground state among collinear orders", "method": {"name": "r²SCAN+rVV10", "program": "dft", "known_error": "On insulators without a U in our tests, it told rightly whether a magnet has a net moment or is an antiferromagnet in 124 of 135, missed measured ordered moments by 0.4 μB on average, and gave an order to 9 of 22 that really have none. Its competing phases and elements may have used one too. Put on one zero, their energies agreed within 0.13 meV per atom in nine of ten, but about one magnetic run in fifty ended in another state."}, "notes": ["The moments are spins alone, and a site's is that within a sphere whose radius is about 0.4 of its atom's shortest bond.", "A label such as N1 counts that element's sites, in the structure's order.", "r²SCAN makes azides too stable beside N₂. So an azide can seem stable though the real one would release energy by giving off N₂.", "r²SCAN binds monovalent Cu in oxides too weakly against divalent Cu and the metal, by about 0.1 eV for each Cu atom in our test against measurement. So it makes Cu₂O unstable against CuO and Cu, though the real one is stable.", "Without a U, the gap in r²SCAN+rVV10 of a compound with moments on an open d shell can be several times too narrow."], "caution": "Some of these results are doubtful; see the notes after them.", "values": {"magnetic_order": "ferromagnetic", "kind_of_order_is_decided_in_this_method": false, "net_moment_μB_per_formula_unit": 1.0, "magnetisation_T": 0.036, "site_moments_μB": {"N1": 0.05, "N3": 0.05, "Cu": 0.63, "O2": 0.05, "O3": 0.05}, "list_of_orders": [{"order": "spins opposed in none of the Cu–Cu pairs at 3.08 Å, all at 7.53 Å and all at 14.45 Å", "energy_meV_per_magnetic_atom": -0.7}, {"order": "spins opposed in none of the Cu–Cu pairs at 3.08 Å, all at 7.53 Å and none at 14.45 Å", "energy_meV_per_magnetic_atom": -0.7}, {"order": "spins opposed in none of the Cu–Cu pairs at 3.08 Å, none at 7.53 Å and all at 14.45 Å", "energy_meV_per_magnetic_atom": 0.0}, {"order": "parallel spins", "energy_meV_per_magnetic_atom": 0}, {"order": "spins opposed in all of the Cu–Cu pairs at 3.08 Å, none at 7.53 Å and all at 14.45 Å", "energy_meV_per_magnetic_atom": 14.3}]}, "structure": {"cell": {"a": 7.534, "b": 6.148, "c": 14.451, "beta": 104.49}, "sites": [["N", "2a", 0.0579, 0, 0.028], ["N", "2a", 0.1893, 0.9979, 0.0018], ["N", "2a", 0.3245, 0.9958, 0.9719], ["H", "2a", 0.0005, 0.7023, 0.7876], ["H", "2a", 0.0954, 0.6806, 0.6881], ["H", "2a", 0.1113, 0.6723, 0.5169], ["H", "2a", 0.1174, 0.834, 0.3616], ["H", "2a", 0.1534, 0.336, 0.7848], ["H", "2a", 0.1874, 0.3659, 0.6313], ["H", "2a", 0.1617, 0.4944, 0.9322], ["H", "2a", 0.2114, 0.8316, 0.7898], ["H", "2a", 0.2139, 0.8158, 0.2098], ["H", "2a", 0.3416, 0.0379, 0.5912], ["H", "2a", 0.3641, 0.4705, 0.7915], ["H", "2a", 0.4251, 0.0131, 0.4369], ["H", "2a", 0.4303, 0.1761, 0.2808], ["Cu", "2a", 0.494, 0.7397, 0.9974], ["C", "2a", 0.1291, 0.6865, 0.7661], ["C", "2a", 0.1784, 0.5274, 0.4994], ["C", "2a", 0.1857, 0.6905, 0.3438], ["C", "2a", 0.221, 0.3574, 0.5628], ["C", "2a", 0.2322, 0.4844, 0.8093], ["C", "2a", 0.2232, 0.5171, 0.4102], ["C", "2a", 0.2395, 0.6815, 0.2601], ["C", "2a", 0.3088, 0.1699, 0.5401], ["C", "2a", 0.314, 0.3278, 0.3873], ["C", "2a", 0.3289, 0.494, 0.2372], ["C", "2a", 0.3552, 0.1557, 0.4542], ["C", "2a", 0.3628, 0.3198, 0.2991], ["C", "2a", 0.3889, 0.4889, 0.1464], ["O", "2a", 0.2754, 0.4904, 0.9118], ["O", "2a", 0.4023, 0.6709, 0.1081], ["O", "2a", 0.4211, 0.3044, 0.1157]], "relaxed_in": "r²SCAN+rVV10", "starting_structure": "a measured one from the Crystallography Open Database"}, "ground_state": {"method": "r²SCAN+rVV10", "program": "dft", "energy_above_hull_meV_per_atom": 249}, "notes_on_the_results": {"notes": ["By their coarse meshes of k-points, the list's energies can be several meV off.", "Its volume ends 7% smaller than in the measured structure from which it began. The calculation leaves out thermal and zero-point expansion.", "The magnetic order is undecided, since the lowest states are too close to rank with confidence. One of them has opposed spins and no net moment, and the values are for another.", "No state is clearly lower than this one, of those found from 13 collinear starts. The list's distances and energies, per Cu, are from rougher runs with fewer k-points, on the structure relaxed from parallel spins. With the full k-points, and relaxed only where that promised a gain, the best other state lies 0.7 meV per Cu lower. That is so slight that parallel spins are shown by convention. The gap depends on the order: in r²SCAN+rVV10 and on the same k-points, another state, with opposed spins and no net moment, has a gap that is 0.13 eV wider. The list leaves out further states, from +6.8 up."]}}